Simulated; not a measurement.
{"formula": "Bi3Se3S", "space_group": "P2_1/m", "property": "Bader charges", "method": {"name": "r²SCAN+rVV10, with Bader's analysis of the density", "program": "our DFT code", "known_error": "In our tests on over 100 crystals, our DFT code's and VASP's mean charges of an element differed by 0.01 e in the median, and by about 0.3 e at most, in perchlorates, where our DFT code's match a calculation with all the electrons."}, "notes": ["Sites are numbered by element in the order of the structure's list, and are given only where an element's atoms differ by 0.05 e or more.", "A Bader charge is not an oxidation state: in a salt it's usually smaller, and in an alloy it also counts how the atoms share the space.", "Our own script averages the atoms' charges, and gives any maximum of the density on a bond between two like atoms of a non-metal or metalloid to those atoms.", "Electrons between the atoms, as in an electride, count as an atom's unless the density has a maximum there.", "The values leave out spin–orbit coupling."], "caution": "The crystal's structure or ground state is in some doubt; see the notes after the results.", "structure": {"cell": {"a": 7.883, "b": 4.38, "c": 11.568, "beta": 84.09}, "sites": [["Bi", "2e", 0.0606, 0.25, 0.1376], ["Bi", "2e", 0.2425, 0.25, 0.5963], ["Bi", "2e", 0.569, 0.25, 0.1375], ["Se", "2e", 0.0186, 0.25, 0.3715], ["Se", "2e", 0.5171, 0.25, 0.3773], ["Se", "2e", 0.6953, 0.25, 0.877], ["S", "2e", 0.204, 0.25, 0.8439]], "relaxed_in": "r²SCAN+rVV10", "starting_structure": "a calculated one from the Alexandria database"}, "values": {"mean_charges_e": {"Bi": 1.06, "Se": -0.75, "S": -0.93}, "charges_of_unlike_sites_e": {"Bi1": 0.94, "Bi2": 1.22, "Bi3": 1.03, "Se1": -0.72, "Se2": -0.76, "Se3": -0.78}, "mean_basin_volumes_Å3": {"Bi": 24.9, "Se": 32.7, "S": 25.5}}, "ground_state": {"method": "r²SCAN+rVV10", "program": "our DFT code", "energy_above_hull_meV_per_atom": 101, "magnetic_order": "none"}, "notes_on_the_results": {"notes": ["The remaining notes are on the crystal's structure and ground state.", "The crystal's relaxation moved far from the starting structure.", "Started from a learned potential's guess instead, DFT relaxes the crystal into another form, with space group P2_1/m and 28.84 Å³ per atom, which is 4 meV per atom lower."]}, "run_times": {"this_property": ["Our DFT code, r²SCAN+rVV10 single point with Bader charges (14 atoms, 240 k-points): 23 s on 16 vCPUs (AMD EPYC)."]}}